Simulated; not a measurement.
{"film": "amorphous InGaZnO₄ (cooled at 270 K/ps)", "defect": "an oxygen vacancy", "method": "Plane-wave PAW DFT in VASP 6.6.1, with the potentials In_d, Ga_d_GW, Zn, O and H, at 450 eV, in a periodic amorphous cell of about 72 metal atoms, made self-consistent at the one k-point (¼, ¼, ¼). Each run begins with a rough one in PBEsol, which in a charged cell gives a BRMIX warning, as it starts from neutral atoms. Every run is a single point at a structure that r²SCAN relaxed in our DFT code, in a cell that a learned potential had quenched. A defect's structure is a minimum from a search about one site. It needn't be the lowest there, nor its charge the stable one. The cell has one defect for about 100 O, and a uniform background cancels any charge. Its O are matched to the perfect film's by the least movement, which also names any vacant site, and a distance from the defect is from the nearest of that site and its H. The O K edge is the absorption of X-rays by one O's 1s electron, in the dipole approximation, as the mean of three polarisations. The cell is made self-consistent, without spin, with a whole 1s electron or half of one taken from that O and from the cell, in the meta-GGA r²SCAN or LAK. With that density held, the empty levels are found at four special k-points. A line's energy is its level, plus the cost in total energy of the whole hole in the same functional, plus one constant for each method, which puts crystalline ZnO's highest peak at 537.6 eV, the median of seven published spectra, which span 1.1 eV. Lines are Gaussians, 1 eV wide at half height, and there are no vibrations or excitations of a second electron. Everything is for 528 to 548 eV. The edge is where the cross-section first reaches 0.25 Mb, the mean energy is weighted by it, and a peak is a maximum that stands out by 3% of the highest. An initial-state shift is the depth of r²SCAN's 1s level with no hole, less the mean in the perfect cell. For that, the levels of the half of the atoms that lie furthest from the defect are aligned with the perfect cell's. The O is the hydroxyl's, or at a vacancy the one within 4 Å whose level the vacancy changes most, up or down. It's compared with the O at the same site of the perfect film. A film's spectrum would be the mean over all its O. In, Ga and Zn count as bonded to O within 2.65, 2.35 and 2.5 Å, and to H within 2.45, 2.2 and 2.25, and H to O within 1.3.", "film's_making": "The film is modelled by 8 cubic, periodic and stoichiometric cells of 168 atoms, with no surface and no hydrogen of their own. A learned potential cooled each from a melt, at 270 K/ps from 1,900 to 700 K, at no pressure. r²SCAN relaxed the cells to zero pressure, though a cube keeps a shear stress of about 1 GPa, and aged them: it put a vacancy (neutral, and +2) or a proton at each O, or a hydride beside each metal atom, relaxed, undid that and relaxed again, and kept any form that was over 0.04 eV lower with no O–O or metal–metal bond. A wider search can still find lower ones. A sputtered or ALD film isn't made so, and its structure may differ.", "known_errors": "At three sites in r²SCAN with a whole hole, a 3×3×3 mesh in place of the four k-points changed the cross-section by 1% on average, and moved the edge and peaks by at most 0.1 eV, though a faint peak can come or go. No larger cell was tried, and no second code has repeated a spectrum.", "lab_check": "Six measured peaks of crystalline β-Ga₂O₃, In₂O₃ and Mg(OH)₂ were compared with our nearest ones. On the scale that we had fixed beforehand, from the highest peaks of ZnO and MgO, r²SCAN's with a whole hole were 1.0 eV off on average, or 30% of the peaks' spacing, which misses our bar of 15%. That matched different peaks of MgO, so after seeing the spectra we set the scale here on ZnO alone. On it the miss is 0.5 eV (15%) with a whole hole in either functional, which is no fresh test. Half a hole does as well on the oxides, but gives no separate first peak in the hydroxide. The heights weren't checked, and we found no measured spectrum of a film like these or of a defect.", "series": "O K edges: oxygen vacancies in amorphous InGaZnO₄ (cooled at 270 K/ps)", "cell": {"name": "cell 3, site 121", "atoms_with_no_defect": "In24 Ga24 Zn24 O96", "side_Å": 13.01, "film's_density_g/cm³": 5.75}, "charge": "0", "metals_about_the_vacant_site_in_the_perfect_film": "In2Zn2", "atoms_within_4_Å_of_the_defect_or_described_below,_by_their_numbers_in_this_cell,_xyz_in_Å": "the vacant site: 0.00 0.00 0.00; Zn 55: -0.56 -0.09 1.55; In 2: -0.19 -1.67 -0.93; In 14: 2.07 0.32 0.07; Zn 60: -2.38 0.80 -0.54; O 129: -2.01 -0.76 -1.57; O 86: 1.90 -1.06 -1.68; O 109: -2.21 1.13 1.40; O 142: 1.75 2.25 0.60; O 163: 2.42 -1.26 1.33; O 79: 0.75 0.82 2.86; Zn 52: 0.19 3.16 -0.25; O 136: -1.57 2.54 -1.25; O 82: -1.56 -1.30 2.86; O 137: 0.11 -3.51 -0.01; O 125: -0.06 1.19 -3.52; Ga 40: 1.23 2.63 2.54; In 4: 1.92 0.47 -3.39; O 158: 3.15 1.48 -1.85; Zn 49: 2.31 -0.51 3.17; Ga 28: -0.62 2.77 -2.80; O 97: -0.03 3.68 1.56", "about_this_form": ["The perfect film here is a lower form of the cell, to which the search for this defect led."], "O": "atom 142", "is": "the most changed O within 4 Å", "neighbours_(and_how_many_O_each_metal_has)": "Zn at 2.00 Å (4 O), In at 2.04 Å (5 O), Ga at 2.04 Å (5 O), In at 2.33 Å (5 O)", "from_the_defect_Å": 2.92, "in_the_perfect_film": "Zn at 2.00 Å (4 O), Ga at 2.01 Å (5 O), In at 2.06 Å (6 O), In at 2.26 Å (5 O)", "moved_from_there_Å": 0.12, "initial-state_shift_in_r²SCAN_eV": -0.14, "of_which_the_change_from_the_perfect_film_eV": 0.26, "absorption_in_the_perfect_film": {"cross-section_in_Mb_at_every_0.5_eV_from_528_eV": {"r²SCAN, whole hole": "0.00 0.00 0.00 0.00 0.01 0.03 0.09 0.18 0.31 0.56 0.81 0.84 0.73 0.66 0.67 0.66 0.59 0.54 0.55 0.59 0.66 0.75 0.82 0.83 0.86 0.98 0.98 0.76 0.55 0.42 0.35 0.31 0.31 0.34 0.36 0.38 0.35 0.32 0.31 0.30 0.31", "r²SCAN, half a hole": "0.00 0.00 0.00 0.01 0.03 0.07 0.14 0.20 0.34 0.59 0.83 0.83 0.69 0.70 0.74 0.70 0.65 0.61 0.60 0.65 0.73 0.79 0.80 0.80 0.98 1.27 1.35 1.08 0.75 0.55 0.45 0.41 0.41 0.43 0.47 0.46 0.41 0.38 0.36 0.36 0.37", "LAK, whole hole": "0.00 0.00 0.00 0.00 0.01 0.04 0.10 0.19 0.33 0.58 0.79 0.80 0.71 0.65 0.63 0.59 0.55 0.54 0.57 0.59 0.64 0.70 0.76 0.77 0.80 0.94 0.94 0.74 0.54 0.42 0.35 0.31 0.31 0.33 0.35 0.37 0.34 0.33 0.32 0.30 0.31"}, "peaks_in_eV_(and_Mb)": {"r²SCAN, whole hole": "533.3 (0.85), 540.7 (1.01), 545.5 (0.38)", "r²SCAN, half a hole": "533.2 (0.87), 535.0 (0.74), 540.8 (1.37), 545.1 (0.47)", "LAK, whole hole": "533.2 (0.81), 540.7 (0.97), 545.4 (0.37)"}, "edge_eV": {"r²SCAN, whole hole": 531.8, "r²SCAN, half a hole": 531.72, "LAK, whole hole": 531.75}, "mean_energy_eV": {"r²SCAN, whole hole": 538.82, "r²SCAN, half a hole": 539.09, "LAK, whole hole": 538.82}}, "absorption_with_the_defect": {"cross-section_in_Mb_at_every_0.5_eV_from_528_eV": {"r²SCAN, whole hole": "0.00 0.00 0.00 0.00 0.01 0.08 0.28 0.46 0.54 0.54 0.54 0.58 0.60 0.57 0.61 0.63 0.58 0.56 0.56 0.57 0.64 0.70 0.73 0.80 0.87 0.94 0.91 0.75 0.56 0.42 0.34 0.30 0.30 0.34 0.38 0.42 0.42 0.39 0.35 0.33 0.35", "r²SCAN, half a hole": "0.00 0.00 0.00 0.01 0.05 0.19 0.41 0.59 0.63 0.61 0.61 0.61 0.58 0.60 0.66 0.65 0.65 0.63 0.60 0.65 0.71 0.71 0.75 0.82 1.01 1.20 1.20 1.00 0.72 0.52 0.42 0.38 0.38 0.42 0.47 0.50 0.49 0.43 0.39 0.40 0.42", "LAK, whole hole": "0.00 0.00 0.00 0.00 0.01 0.11 0.30 0.46 0.53 0.51 0.52 0.57 0.59 0.57 0.59 0.57 0.54 0.55 0.57 0.58 0.63 0.65 0.68 0.75 0.81 0.89 0.87 0.72 0.55 0.42 0.34 0.30 0.30 0.33 0.37 0.41 0.41 0.39 0.35 0.33 0.35"}, "peaks_in_eV_(and_Mb)": {"r²SCAN, whole hole": "533.9 (0.60), 535.3 (0.64), 540.6 (0.94), 545.8 (0.42)", "r²SCAN, half a hole": "531.9 (0.63), 535.1 (0.67), 540.7 (1.23), 545.7 (0.51)", "LAK, whole hole": "533.8 (0.59), 535.1 (0.59), 540.7 (0.90), 545.9 (0.41)"}, "edge_eV": {"r²SCAN, whole hole": 530.94, "r²SCAN, half a hole": 530.65, "LAK, whole hole": 530.87}, "mean_energy_eV": {"r²SCAN, whole hole": 538.85, "r²SCAN, half a hole": 538.94, "LAK, whole hole": 538.85}}, "change_from_the_perfect_film_eV": {"edge": {"r²SCAN, whole hole": -0.86, "r²SCAN, half a hole": -1.07, "LAK, whole hole": -0.88}, "mean energy": {"r²SCAN, whole hole": 0.03, "r²SCAN, half a hole": -0.16, "LAK, whole hole": 0.03}}, "run_times": ["r²SCAN ground state, with core levels and field gradients, in VASP, 2 runs (167 to 168 atoms): 561 to 572 s each on 16 vCPUs (Intel Xeon).", "r²SCAN single point with a core hole, and its absorption at that density, in VASP, 2 runs (167 to 168 atoms): 1,457 to 2,743 s each on 16 vCPUs (AMD EPYC, Intel Xeon).", "r²SCAN single point with half a core hole, and its absorption at that density, in VASP, 2 runs (167 to 168 atoms): 2,181 to 3,256 s each on 16 vCPUs (AMD EPYC).", "LAK single point with a core hole, and its absorption at that density, in VASP, 2 runs (167 to 168 atoms): 1,527 to 2,745 s each on 16 vCPUs (Intel Xeon).", "LAK ground state, with core levels and field gradients, in VASP, 2 runs (167 to 168 atoms): 693 to 925 s each on 16 vCPUs (AMD EPYC)."]}